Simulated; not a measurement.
{"material": "amorphous SiO₂/largely crystalline HfO₂ with an oxide layer of 75% B and 25% Li", "family": "dipole layers between amorphous silica and largely crystalline hafnia", "design": {"dopant": "Li", "codopant": "B", "share": 75}, "added_cations_1e14_per_cm2": {"B": 5.44, "Li": 1.81}, "method": "Learned potentials made this structure. NEP89 quenched the two films, and PET-MAD relaxed them, and then, with every mass set to 25 u, melted the middle of the stack at 5000 K, held it at 3200 K for 4.5 ps, cooled it to 1400 K in 9 ps and then to 100 K, and relaxed it. r²SCAN at 500 eV (PAW, Γ point, dipole correction) then relaxed it for up to 12 steps, towards 0.12 eV/Å. Atoms tagged 0 stayed where the potentials put them, and those tagged 2 moved as one body. The undoped stacks' and crystalline oxides' values were calculated beforehand in the DFT code, with the same PAW files. A threshold shift is the vacuum step of a blank, which is the same stack with a layer of HfO₂, less this stack's.", "check_against_measurements": "This method missed its check: for six elements, differences between mean shifts were 0.32 V off, where 0.25 was allowed and predicting no change gives 0.44. That supports a large change's direction, and not its size. The other quantities are unchecked. No measured shift was compared for B. No measured shift was compared for Li.", "limits": "There is no silicon channel, gate metal or fixed charge, and the layer was put at the interface by hand. The potentials have no explicit long-range electrostatics. PET-MAD's energies favour large dipoles more than r²SCAN's do, so it probably exaggerates differences between layers. The slab's free faces can set its gap. The melt's height is fixed by an assumed volume for each oxide, which the added thickness mostly repeats.", "note": "This is one small glass. Its step scatters from glass to glass by 0.6 to 1.2 V, depending on the layer, so only the mean of many is a prediction. A state's shares are as the DFT code divides it among the atoms, and another division would give other shares.", "zero_of_the_shifts": "The blank only adds HfO₂ to HfO₂, which should shift nothing, yet its vacuum step lies 0.26 ± 0.05 V from that of the stack with no layer, for an unknown cause. So the zero of these shifts is unsure by about that much, and those from the blank were mostly more negative than the measured ones.", "threshold_shift_of_all_cells_V": {"mean": -0.619, "standard_error": 0.096, "cells": 128, "mean_from_the_stack_with_no_layer": -0.355}, "r2SCAN": {"vacuum_step_hafnia_less_silica_eV": -0.71, "slab_gap_eV": 4.303, "highest_filled_state_shares": {"Si": 0.02, "O": 0.94, "Hf": 0.04, "B": 0.0, "Li": 0.0}, "lowest_empty_state_shares": {"Si": 0.0, "O": 0.39, "Hf": 0.61, "B": 0.0, "Li": 0.0}, "threshold_shift_V": -0.895, "largest_force_left_eV_per_angstrom": 0.117, "dopants": {"B": {"effective_coordination_number": 2.95, "oxygen_bond_angstrom": 1.368, "share_of_its_oxygens_on_Si": 0.44, "share_of_its_oxygens_on_Hf": 0.5}, "Li": {"effective_coordination_number": 3.22, "oxygen_bond_angstrom": 1.994, "share_of_its_oxygens_on_Si": 0.17, "share_of_its_oxygens_on_Hf": 0.83}}, "Si_O_Si_bridges": 44, "oxygens_on_one_Si": 8, "O_O_bonds": 0}, "structure_from_the_learned_potentials": {"cell_angstrom": [10.5, 10.5, 28.0], "elements": "Si Si O O Si O O Si O Si Si Si O O O O Si Si O O O O Si O O O O O Si O Si O O O O O Si O Si O Si O O O O O O O O O Si O Si Si Si Si O Si O O O O O Si Si O O O O O O Si O Hf O Hf O O O O O O O O O Hf O Hf Hf O O O O O O Hf Hf O Hf Hf O O O O O O Hf Hf O Hf Hf Hf O O Hf O Hf O O Hf O Hf O O Hf Hf O Hf O O O O O O Hf O O O O Hf O Hf O O B O B Li B B O Li O O O O O B O O B O", "tags": "011000010001101000101101010110100101011010111000000101110001111011010101222121111121211212211212111121122221112122212222222212112221112211221111111111111111111111", "positions_angstrom": [[4.136, 7.156, 6.214], [7.495, 0.481, 11.522], [1.752, 2.832, 13.489], [8.192, 3.64, 8.532], [0.783, 10.255, 5.866], [3.46, 0.611, 8.898], [5.888, 6.121, 8.432], [4.392, 6.134, 11.468], [10.328, 5.417, 7.811], [1.398, 2.364, 6.359], [1.23, 7.497, 5.785], [7.037, 6.595, 12.349], [8.032, 9.701, 10.652], [1.045, 3.868, 5.935], [2.51, 2.814, 9.832], [9.166, 0.664, 8.731], [3.33, 0.616, 7.29], [4.938, 7.411, 8.829], [5.855, 5.592, 11.866], [4.761, 0.127, 6.751], [9.59, 3.468, 13.528], [8.144, 5.778, 13.207], [5.347, 4.935, 7.41], [3.376, 0.964, 11.532], [4.253, 4.158, 8.32], [5.842, 0.521, 11.725], [7.31, 9.97, 6.967], [1.037, 6.562, 9.973], [8.74, 8.232, 10.461], [4.71, 5.647, 6.095], [8.549, 3.138, 10.07], [0.608, 2.029, 7.74], [0.932, 1.259, 5.23], [1.1, 0.605, 9.988], [3.703, 7.352, 7.773], [3.523, 5.022, 10.715], [5.804, 9.42, 7.035], [4.977, 2.835, 10.619], [9.219, 4.734, 12.563], [8.168, 1.87, 6.585], [0.021, 1.466, 9.127], [9.794, 10.191, 6.462], [8.065, 0.392, 13.025], [7.74, 1.867, 10.708], [1.799, 7.546, 12.334], [0.265, 6.257, 5.342], [1.03, 7.616, 7.414], [5.348, 8.243, 5.967], [2.071, 10.156, 6.884], [5.714, 8.797, 8.539], [7.937, 3.423, 6.959], [10.106, 2.704, 10.054], [8.584, 0.428, 7.209], [2.597, 1.214, 10.123], [3.848, 3.722, 9.826], [0.582, 6.924, 11.514], [6.418, 3.913, 6.782], [10.377, 4.962, 6.248], [2.784, 7.264, 5.357], [4.515, 7.401, 10.412], [9.97, 8.097, 11.508], [8.483, 4.309, 11.17], [0.146, 1.374, 15.109], [0.256, 6.779, 8.579], [4.783, 1.787, 11.864], [7.61, 7.184, 10.951], [2.973, 2.084, 6.661], [9.401, 7.705, 9.037], [0.846, 8.879, 5.015], [0.079, 5.556, 12.226], [8.918, 4.305, 6.004], [0.304, 2.723, 14.322], [3.569, 0.325, 22.921], [10.189, 7.322, 21.458], [6.055, 2.073, 21.158], [8.585, 5.599, 18.781], [6.053, 5.572, 21.165], [7.452, 7.385, 18.938], [9.905, 5.53, 17.29], [7.331, 2.183, 17.116], [5.572, 7.384, 15.406], [2.242, 0.102, 18.584], [0.804, 9.071, 21.165], [9.966, 3.837, 19.338], [0.801, 5.573, 21.171], [0.836, 0.627, 17.024], [6.781, 0.314, 15.1], [2.276, 2.073, 22.55], [6.257, 0.459, 17.043], [8.817, 3.821, 22.926], [8.778, 2.078, 20.962], [2.167, 10.101, 15.909], [9.934, 0.296, 19.327], [3.531, 2.08, 20.966], [9.945, 2.161, 17.404], [10.188, 3.822, 21.455], [3.502, 1.878, 18.78], [7.256, 5.554, 17.127], [0.528, 3.925, 17.549], [8.551, 2.052, 18.813], [6.054, 9.072, 21.162], [7.676, 8.833, 16.859], [1.985, 2.379, 17.58], [3.529, 9.07, 20.969], [3.567, 3.822, 22.924], [8.775, 5.572, 20.969], [2.275, 5.571, 22.554], [3.59, 9.14, 18.864], [4.871, 9.236, 17.208], [8.794, 9.06, 18.848], [2.275, 9.071, 22.553], [3.29, 8.565, 15.782], [8.818, 0.325, 22.916], [8.816, 7.322, 22.928], [7.524, 9.071, 22.55], [6.369, 7.859, 13.156], [10.192, 0.323, 21.449], [6.376, 3.821, 22.975], [3.526, 5.572, 20.968], [7.526, 2.073, 22.546], [3.566, 7.322, 22.923], [4.942, 0.323, 21.451], [6.378, 0.324, 22.976], [1.126, 3.821, 22.982], [3.611, 5.653, 18.829], [7.524, 5.571, 22.553], [4.796, 5.585, 17.28], [6.069, 3.809, 17.285], [1.129, 0.323, 22.976], [1.126, 7.324, 22.985], [6.376, 7.323, 22.978], [3.524, 3.792, 14.879], [7.445, 0.208, 18.686], [4.482, 3.787, 19.176], [4.938, 3.822, 21.45], [8.778, 9.068, 20.967], [1.833, 5.154, 18.386], [2.681, 7.75, 17.653], [0.804, 2.074, 21.162], [4.939, 7.32, 21.452], [4.725, 0.307, 19.366], [6.137, 7.198, 17.365], [9.995, 7.394, 19.311], [4.819, 1.906, 17.278], [7.837, 10.454, 14.328], [5.811, 3.574, 15.248], [4.777, 3.296, 14.468], [4.818, 9.433, 12.289], [5.509, 8.066, 14.249], [8.792, 9.27, 16.16], [1.116, 3.856, 15.379], [0.813, 6.852, 17.967], [3.779, 6.504, 12.912], [4.835, 2.535, 13.277], [2.341, 7.239, 14.64], [8.797, 9.596, 14.846], [7.405, 3.842, 18.971], [2.606, 7.083, 13.341], [4.741, 7.359, 19.293], [4.519, 9.005, 14.108], [2.259, 3.536, 14.56], [9.887, 9.491, 16.992]]}, "structure_after_r2SCAN": {"cell_angstrom": [10.5, 10.5, 28.0], "elements": "Si Si O O Si O O Si O Si Si Si O O O O Si Si O O O O Si O O O O O Si O Si O O O O O Si O Si O Si O O O O O O O O O Si O Si Si Si Si O Si O O O O O Si Si O O O O O O Si O Hf O Hf O O O O O O O O O Hf O Hf Hf O O O O O O Hf Hf O Hf Hf O O O O O O Hf Hf O Hf Hf Hf O O Hf O Hf O O Hf O Hf O O Hf Hf O Hf O O O O O O Hf O O O O Hf O Hf O O B O B Li B B O Li O O O O O B O O B O", "tags": "011000010001101000101101010110100101011010111000000101110001111011010101222121111121211212211212111121122221112122212222222212112221112211221111111111111111111111", "positions_angstrom": [[4.136, 7.156, 6.214], [7.479, 0.483, 11.298], [1.911, 2.951, 13.07], [8.192, 3.64, 8.532], [0.783, 10.255, 5.866], [3.46, 0.611, 8.898], [5.888, 6.121, 8.432], [4.397, 6.129, 11.445], [10.328, 5.417, 7.811], [1.398, 2.364, 6.359], [1.23, 7.497, 5.785], [7.085, 6.593, 12.191], [7.987, 9.657, 10.492], [1.045, 3.868, 5.935], [2.489, 2.813, 9.817], [9.166, 0.664, 8.731], [3.33, 0.616, 7.29], [4.938, 7.411, 8.829], [5.872, 5.59, 11.792], [4.761, 0.127, 6.751], [9.696, 3.488, 13.366], [8.165, 5.822, 13.122], [5.347, 4.935, 7.41], [3.392, 0.924, 11.494], [4.253, 4.158, 8.32], [5.841, 0.442, 11.496], [7.31, 9.97, 6.967], [1.057, 6.589, 9.951], [8.753, 8.224, 10.359], [4.71, 5.647, 6.095], [8.552, 3.149, 10.041], [0.608, 2.029, 7.74], [0.932, 1.259, 5.23], [1.096, 0.593, 9.977], [3.703, 7.352, 7.773], [3.526, 5.022, 10.691], [5.804, 9.42, 7.035], [4.966, 2.808, 10.55], [9.254, 4.783, 12.491], [8.168, 1.87, 6.585], [0.021, 1.462, 9.126], [9.794, 10.191, 6.462], [8.149, 0.568, 12.737], [7.661, 1.883, 10.508], [1.837, 7.628, 12.249], [0.265, 6.257, 5.342], [1.03, 7.616, 7.414], [5.348, 8.243, 5.967], [2.071, 10.156, 6.884], [5.714, 8.797, 8.539], [7.937, 3.423, 6.959], [10.102, 2.687, 10.066], [8.584, 0.428, 7.209], [2.586, 1.215, 10.116], [3.832, 3.713, 9.812], [0.601, 7.001, 11.474], [6.418, 3.913, 6.782], [10.377, 4.962, 6.248], [2.784, 7.264, 5.357], [4.511, 7.425, 10.408], [9.973, 8.157, 11.426], [8.493, 4.328, 11.124], [0.484, 1.442, 14.79], [0.256, 6.779, 8.579], [4.828, 1.718, 11.763], [7.696, 7.079, 10.773], [2.973, 2.084, 6.661], [9.428, 7.729, 8.948], [0.846, 8.879, 5.015], [0.095, 5.638, 12.18], [8.918, 4.305, 6.004], [0.521, 2.792, 14.005], [3.974, 0.647, 22.432], [10.594, 7.644, 20.968], [6.46, 2.395, 20.668], [8.92, 5.888, 18.32], [6.458, 5.894, 20.676], [7.805, 7.657, 18.563], [10.204, 5.83, 16.798], [7.536, 2.475, 16.751], [5.706, 7.707, 15.076], [2.577, 0.451, 18.326], [1.209, 9.393, 20.676], [10.303, 4.141, 18.859], [1.206, 5.895, 20.682], [1.061, 0.881, 16.814], [6.998, 0.47, 14.851], [2.681, 2.395, 22.06], [6.452, 0.768, 16.769], [9.223, 4.143, 22.437], [9.183, 2.4, 20.473], [2.473, 10.319, 15.756], [10.367, 0.608, 18.755], [3.936, 2.402, 20.476], [10.178, 2.492, 16.893], [10.594, 4.144, 20.965], [3.8, 2.226, 18.332], [7.537, 5.86, 16.711], [0.825, 4.223, 17.069], [8.847, 2.374, 18.346], [6.459, 9.394, 20.673], [8.001, 8.974, 16.466], [2.216, 2.645, 17.21], [3.935, 9.392, 20.48], [3.972, 4.144, 22.435], [9.181, 5.894, 20.48], [2.68, 5.893, 22.065], [3.9, 9.484, 18.429], [5.138, 9.531, 16.779], [9.127, 9.298, 18.385], [2.68, 9.393, 22.064], [3.535, 8.789, 15.45], [9.223, 0.647, 22.427], [9.221, 7.644, 22.438], [7.929, 9.393, 22.061], [6.461, 7.965, 12.814], [10.597, 0.645, 20.96], [6.781, 4.143, 22.486], [3.931, 5.894, 20.478], [7.931, 2.395, 22.057], [3.971, 7.644, 22.433], [5.347, 0.645, 20.962], [6.784, 0.646, 22.486], [1.531, 4.143, 22.492], [3.887, 6.041, 18.347], [7.929, 5.893, 22.063], [5.077, 5.903, 16.828], [6.318, 4.141, 16.888], [1.534, 0.645, 22.486], [1.531, 7.646, 22.496], [6.781, 7.645, 22.489], [3.708, 3.983, 14.421], [7.825, 0.477, 18.26], [4.835, 4.117, 18.682], [5.343, 4.144, 20.961], [9.183, 9.39, 20.478], [2.153, 5.409, 17.893], [3.013, 7.95, 17.37], [1.209, 2.396, 20.673], [5.344, 7.642, 20.962], [5.136, 0.647, 18.836], [6.447, 7.504, 16.998], [10.38, 7.693, 18.829], [5.026, 2.23, 16.787], [8.008, 10.616, 14.034], [6.009, 3.871, 14.86], [4.977, 3.434, 14.157], [4.712, 9.356, 11.768], [5.605, 8.27, 13.865], [9.086, 9.438, 15.748], [1.332, 4.011, 14.943], [1.118, 7.126, 17.423], [3.772, 6.51, 12.867], [5.038, 2.431, 13.167], [2.392, 7.418, 14.554], [9.022, 9.767, 14.441], [7.732, 4.16, 18.544], [2.636, 7.176, 13.27], [5.141, 7.695, 18.821], [4.557, 9.128, 13.634], [2.454, 3.684, 14.106], [10.189, 9.678, 16.549]]}, "run_times": ["melt and quench of 2 cells with the learned potential PET-MAD, 64 runs (162 atoms): 2,270 to 5,914 s each on 4 vCPUs (AMD EPYC, Intel Xeon).", "r²SCAN relaxation, 128 runs (162 atoms): 100 to 643 s each on 16 vCPUs (AMD EPYC, Intel Xeon).", "HSE06 single point, 4 runs (162 atoms): 391 to 588 s each on 16 vCPUs (AMD EPYC)."]}